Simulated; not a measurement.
{"formula": "Rb4U3PuO12", "space_group": "C2/m", "property": "electric field gradients and quadrupole couplings", "method": {"name": "r²SCAN+U (U = 1 eV on uranium and 1 eV on Pu)", "program": "dft", "known_error": "In our tests on 74 crystals, none a known magnet or with a U, 83 quadrupole couplings lay typically 10% from the measured ones, but small ones can be far off, and in four salts with nearly degenerate d orbitals Fe's Mössbauer splittings were mostly 1.6 to 3 times too large."}, "notes": ["The gradients are for atoms at rest. Vzz is the tensor's principal value of largest size. A coupling is the size of eQVzz/h, for the isotope's tabulated quadrupole moment Q (Stone, IAEA, INDC(NDS)-0833, 2021). A site's number counts its element's sites in the structure's order.", "Spin–orbit coupling is left out, which can move the gradients at and beside U and Pu. In our tests it moved some heavy elements' by next to nothing, and Bi's in Bi₂Se₃ by over half.", "The gradients are those of the magnetic state, whose order, uneven filling of the orbitals or slight distortion can give a site a gradient or an asymmetry that the structure's symmetry forbids. Where it makes a site's atoms differ, the largest is given. An NQR line leaves out the hyperfine field of that order, which would split it.", "The remaining notes are on the crystal's structure and ground state.", "The ground state's moments on uranium and plutonium are the spins alone, without the orbital moments that spin–orbit coupling brings. The real moments on uranium and plutonium, and their order, may be quite different, or they may vanish.", "In our tests on UO₂, CeO₂ and CeF₃, the gap in r²SCAN+U was about 1 to 3 eV too narrow (against the measured gaps in Chen and Kaltsoyannis, J. Phys. Chem. C 126, 11426, 2022; Lukens et al., Chemical Science, 2023; and Itoh et al., Journal of Luminescence, 2009).", "With spin–orbit coupling a gap in r²SCAN+U is usually too narrow, so it needn't be nearer the real one than the gap without.", "r²SCAN+U can choose the wrong magnetic order, or give one to a crystal that really has none.", "With a U, an order of the f orbitals can distort a crystal far more than it really does."], "caution": "The crystal's structure or ground state is in some doubt; see the notes after the results.", "values": {"sites": {"Rb1": {"Vzz_1e21_V_per_m2": 0.176, "asymmetry": 0.54, "Vzz_axis": "at 14° to its shortest bond (to O)", "isotope": "87Rb", "quadrupole_coupling_size_MHz": 0.569, "highest_NQR_line_MHz": 0.298}, "Rb2": {"Vzz_1e21_V_per_m2": 1.0, "asymmetry": 0.22, "Vzz_axis": "at 90° to its shortest bond (to O)", "isotope": "87Rb", "quadrupole_coupling_size_MHz": 3.23, "highest_NQR_line_MHz": 1.63}, "Rb3": {"Vzz_1e21_V_per_m2": 0.9, "asymmetry": 0.3, "Vzz_axis": "at 85° to its shortest bond (to O)", "isotope": "87Rb", "quadrupole_coupling_size_MHz": 2.89, "highest_NQR_line_MHz": 1.47}, "U1": {"Vzz_1e21_V_per_m2": null}, "U2": {"Vzz_1e21_V_per_m2": null}, "Pu": {"Vzz_1e21_V_per_m2": null}, "O1": {"Vzz_1e21_V_per_m2": 1.76, "asymmetry": 0.04, "isotope": "17O", "quadrupole_coupling_size_MHz": 1.09, "highest_NQR_line_MHz": 0.326}, "O2": {"Vzz_1e21_V_per_m2": 2.65, "asymmetry": 0.11, "isotope": "17O", "quadrupole_coupling_size_MHz": 1.64, "highest_NQR_line_MHz": 0.492}, "O3": {"Vzz_1e21_V_per_m2": 2.5, "asymmetry": 0.03, "isotope": "17O", "quadrupole_coupling_size_MHz": 1.55, "highest_NQR_line_MHz": 0.465}, "O4": {"Vzz_1e21_V_per_m2": 2.0, "asymmetry": 0.22, "isotope": "17O", "quadrupole_coupling_size_MHz": 1.24, "highest_NQR_line_MHz": 0.367}}}, "structure": {"cell": {"a": 8.684, "b": 12.26, "c": 7.511, "beta": 125.1}, "sites": [["Rb", "2a", 0, 0, 0], ["Rb", "2b", 0, 0.5, 0], ["Rb", "4f", 0.25, 0.25, 0.5], ["U", "2c", 0, 0, 0.5], ["U", "4e", 0.25, 0.25, 0], ["Pu", "2d", 0, 0.5, 0.5], ["O", "4g", 0, 0.2505, 0], ["O", "4i", 0.2358, 0, 0.4969], ["O", "8j", 0.1219, 0.1218, 0.7426], ["O", "8j", 0.1312, 0.3721, 0.7591]], "relaxed_in": "r²SCAN+U (U = 1 eV on uranium and 1 eV on Pu)", "starting_structure": "a calculated one from the Alexandria database"}, "ground_state": {"method": "r²SCAN+U", "program": "dft", "energy_above_hull_meV_per_atom": 29, "magnetic_order": "antiferromagnetic"}, "notes_on_the_results": {"notes": ["In 10²¹ V/m², Vzz comes out as +3.54 (asymmetry 0.28) at U1, +12.1 (asymmetry 0.46) at U2 and −23.8 (asymmetry 0.38) at Pu. That isn't given as a value, since the f shell may be partly filled, and this calculation can't be relied on for which of its orbitals are filled.", "The remaining notes are on the crystal's structure and ground state.", "The crystal's structure is within 0.1 Å of space group I4/mmm.", "The crystal's relaxation began in space group Im-3m with 20 atoms in the primitive cell, and didn't keep that symmetry.", "The electrons with a U may settle in several states, and this is the lowest that a search found in this cell.", "The ground state's band edges weren't searched for again with spin–orbit coupling, so its gap with that may be too wide."]}, "run_times": {"this_property": ["r²SCAN+U single point with electric field gradients (40 atoms, 54 k-points, spin-polarised): 1.8 min on 16 vCPUs (Intel Xeon)."]}}